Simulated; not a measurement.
{"formula": "CsPbBiI6", "space_group": "P312", "property": "effective masses", "method": {"name": "r²SCAN+rVV10 without spin–orbit coupling or phonons, as the bare bands' conductivity masses, averaged over each edge's carriers at 300 K", "program": "The DFT code and BoltzTraP2 26.3.1"}, "notes": ["A carrier's mass is the harmonic mean over directions.", "The distance to the next band is the least at one k-point, among the states within 0.1 eV of the edge.", "Spin–orbit coupling on its heavy atoms can change the masses markedly.", "Coordinates of k are in the reciprocal axes of the conventional cell.", "The remaining notes are on the crystal's structure and ground state.", "Without spin–orbit coupling, the gap in r²SCAN+rVV10 of a compound of Pb, Bi or Po can be far wider than the real one, as it is in PbTe and Bi₂Te₃.", "With spin–orbit coupling a gap in r²SCAN+rVV10 is usually too narrow, so it needn't be nearer the real one than the gap without."], "caution": "Some of these results are doubtful; see the notes after them.", "values": {"electron_mass_mₑ": 1.3, "electron_masses_by_direction_mₑ": {"in the ab plane": 1.8, "along c": 0.89}, "electron_density_of_states_mass_mₑ": 2.5, "effective_density_of_conduction_states_at_300_K_per_cm3": 9.9e+19, "conduction_bottom_at": "near k = (0.33, 0.33, 0.22)", "distance_to_the_next_conduction_band_eV": 0.08, "hole_mass_mₑ": 4.6, "hole_masses_by_direction_mₑ": {"in the ab plane": 5.3, "along c": 3.7}, "hole_density_of_states_mass_mₑ": 5.1, "effective_density_of_valence_states_at_300_K_per_cm3": 2.9e+20, "valence_top_at": "near k = (0.34, 0.33, 0.35)", "distance_to_the_next_valence_band_eV": 0.23}, "structure": {"cell": {"a": 8.166, "c": 7.883}, "sites": [["Cs", "1a", 0, 0, 0], ["Pb", "1d", "1/3", "2/3", 0.5], ["Bi", "1f", "2/3", "1/3", 0.5], ["I", "6l", 0.3893, 0.0122, 0.7373]], "relaxed_in": "r²SCAN+rVV10", "starting_structure": "a calculated one from the Alexandria database"}, "ground_state": {"method": "r²SCAN+rVV10", "program": "dft", "energy_above_hull_meV_per_atom": 57, "magnetic_order": "none"}, "notes_on_the_results": {"notes": ["HSE06 puts the conduction bottom at A, so the electrons' masses may differ from these."], "on_the_method": {"known_error": "We have no test on bands as narrow as its holes', whose masses depend strongly on the functional, and whose real carriers often hop as small polarons."}}, "run_times": {"this_property": ["r²SCAN+rVV10 single point with band energies, 2 runs (9 atoms, 3×3×3 k-mesh): 11 s (bands at 1 k-point) and 28 s (bands at 24 k-points) on 4 vCPUs (Intel Xeon).", "r²SCAN+rVV10 single point with band energies, 4 runs (9 atoms, 3×3×3 k-mesh): from 36 s (bands at 135 k-points) to 2.3 min (bands at 145 k-points) on 16 vCPUs (Intel Xeon), summing to 4.7 min.", "BoltzTraP2, band interpolation and Boltzmann transport (9 atoms, 7 bands, 272 irreducible k-points): 3 s on 4 vCPUs (AMD EPYC).", "Together these used 78 vCPU-minutes."]}}